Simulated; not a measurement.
{"film": "Ru", "face": "Ru(0001)", "precursor": "Ru3(CO)12", "co_reactants": ["O3"], "about": "A calculated cycle of thermal atomic layer deposition (ALD), in growth on one face of the film itself, so it says nothing of nucleation on another material. Its values are calculated, and use a measurement only where they say so. The precursor and the process may never have been tried, and volatility wasn't calculated. * marks an adsorbed species, (g) a gas and (s) a solid. Formulas show which atoms are joined, and no multiple bonds.", "caveat": "In rev-vdW-DF2's tests of this slab with Cl, CO and an adatom, a finer k-mesh than the energies' moved an energy of adsorption by up to 0.01 eV (0.5%), a wider cell (where the site was the same) by 0.01 eV (0.6%), and more held layers by 0.07 eV (3.3%), where the percentages are of those energies' mean size.", "series": ["Thermal ALD on Ru(0001) with O3, in which the metal's precursor changes", "Thermal ALD on Ru(0001) from Ru3(CO)12, in which the co-reactant changes", "Thermal ALD from Ru3(CO)12 and O3, in which the film or its face changes"], "conditions": "Ru3(CO)12 at 10 Pa for 2 s, then O3 at 100 Pa for 10 s, each followed by 5 s in vacuum. Single Ru(CO)4 units are in equilibrium with larger molecules, which are taken to land as such units with no barrier.", "method": {"slab": "The slab was cut from the crystal at rev-vdW-DF2's lattice (a = 2.711, c = 4.276 Å), and is 6.4 Å thick, with its lowest 50% of atoms held.", "dft": "Plane-wave PAW DFT in our DFT code. Each adsorbed fragment and each step was calculated alone on a slab about 11 to 14 Å wide. Learned potentials proposed poses and paths, and rev-vdW-DF2 gave the structures and the adsorbates' harmonic vibrations. r²SCAN+rVV10, optB88-vdW and RPBE are single points on those. optB88-vdW is close kin to rev-vdW-DF2, so their agreement shows little. RPBE has no dispersion, and can leave a molecule unbound on those structures, which acts as a false barrier to its landing, so its kinetics means little for bulky precursors.", "network": "The steps were listed by rule: the loss of each ligand, the scissions of small fragments, chosen transfers of H and of ligands, and the ways to volatile products. A step outside that list may be faster. A metal complex or silane that any of our cycles doses is taken only in the pose in which it lands, even where a step makes it on the face. Some have a form that is lower by 0.2 to about 2 eV, so such a step can be far too slow. No step here joins C* to C2*, which can matter. ", "rates": "Harmonic transition-state theory, on the adsorbates' own modes less a saddle's lowest, with those under 50 cm⁻¹ raised to that, and ideal gases with their full entropy. There's no tunnelling, and equivalent paths count once. Diffusion and a molecule's landing in its adsorbed state are assumed to have no barrier. An atom joins or leaves a solid, with no barrier, as a bare adatom. On a flat face a lone one usually lies well above the solid, so the last ligand may leave more easily at a real step or island. A metal atom can also do so with one of the face's O, as at a kink, and in a further run with one halogen. Either can give etching, which may or may not be real. Where DFT's layers of a compound film's own elements, or of Al or Zn, gather into islands, atoms also pass straight between those and the solids, which can speed etching as well as growth, though a step's values are a lone adatom's. Other atoms first have to leave theirs.", "simulation": "Our own mean-field rate equations, with 15 sites a nm² and nothing fitted to measurements, ran from the clean face for up to 100 cycles. Residues can go on building up for thousands, so even a growth that isn't marked as still changing may later fall, or stop. By-products never return, one with a metal, Si or B but no C or H leaves no faster than its vapour pressure in that functional allows (where it isn't also a reactant, and the calculated solids and 100 Pa of O2 can make it up; RPBE's is often many powers of ten above the others', and can give false etching), and the face keeps its structure. In a cycle, residues stay on top and block the face, and a solid that their chemical potentials favour is only noted. The precursor was also run by itself, on the steps that all its cycles on this face share, and once more with its metal's carbides, nitrides, oxides and phosphides free to grow and one atomic layer of the film within reach. Any carbon of its own can also become graphite, with no barrier, in a third such run, and in no other. In those three its own O, and its N except on a nitride, are crowded as its other fragments are. No other solid has a surface of its own, so the model can miss the growth of an oxide that ends a real window. The cycles ended sooner only where they repeated exactly, or were very slow to integrate. Any others are marked as still changing if their deposit varied by over 5% plus 0.005 atoms a nm² in the last 30, unless they swing. A swing's mean can depend on the time steps. Bare foreign adatoms that are under 1e-20 a site name no solid, unless the face also holds islands of them, or bare carbon chains.", "crowding": "A fragment's binding weakens as in DFT's layers of it, or of one with the same two or more atoms other than H, and steeply beyond the densest, which a small cell can make too sharp for a large ligand. Any other, and NH3, is raised by the layer's spreading pressure times its van der Waals footprint, and if it's volatile by at most its binding. Any attraction in DFT's layers is left out, unless single atoms gather into islands. A gas with a calculated vapour pressure counts as volatile above 1e-4 Pa, a sharp switch that can itself start or stop the growth. Only this cycle's own layers lend their curves, so another cycle on this face may crowd the same fragment differently. A molecule that may lie on top of the layer takes almost no room, so one that evaporates slowly can pile up past a layer. A metal complex's saddle is raised as its reactants are, and any other by the mean of its two sides. There are no hydrogen bonds between unlike species, so NH3 and H2O are hindered too much. In 5678 of our rev-vdW-DF2 calculations of a fragment or a saddle in a layer of another, made after this rule was chosen, the mean rise was 0.52 eV, and 0.80 eV by this rule, whose mean error was 0.50 eV (77% of the rises' mean size). 40% of those layers were of O, CO, Cl or F, and 75% on pure metals. A full layer can jam, since a step's products need their whole size in it, which can give a false lack of growth. Growth can be very sensitive to those sizes: making one residue 7% smaller cut one cycle's a hundredfold, and giving fragments that differ only in H their own sizes, in place of one, moved some onsets by over 200 K, in several functionals alike. The model also assumes that H crowds only H, that bare metal atoms crowd only each other, that a co-reactant's own O, N, halogen, Si, B, Al or Zn species crowd only each other (but for O beside a halide or oxide precursor), and that all the rest crowd each other. In DFT's layers those groups do crowd each other. The assumption stands in for a real layer's defects and for reactions on top of it, so the groups' amounts can add up to more than a real face holds. One further run has a single group."}, "checks_against_measurements": ["This model missed our pass mark against published processes (70% of each outcome right, and temperatures within 50 K, better than guessing their median and 75% in order). So did an earlier version, whose cases guided its changes. It ran at its own doses, on flat faces, and is fitted to no case, but wasn't built blind to any. Growth counted, self-limited or not, at any temperature that the paper tried, unless one foreign solid stayed favoured. The figures are rev-vdW-DF2's. Its new cases are too few for a pass. Of 6 processes that grew the metal, it grew it in 3, but all of those are just old cases with one more dose. In 6 that grew an oxide or a nitride, it grew no metal, but nothing else either. For 7 precursors, its temperatures of decomposition were a mean 219 K from the published ones (42% of the absolute temperature; +162 K with its sign), or 120 K (23%; +40 K) if their carbon can become graphite, against 85 K for guessing their median. Many of the published ones are only upper bounds, and one is disputed. On the old cases, which are no test of the changes, it grew the metal in 19 of the 24 that did (RPBE in 4, and rev-vdW-DF2 in 2 if every adsorbate crowds every other), and wrongly in 3 of the 11 that didn't. It was off by 78 K (16%; +58 K) in 18 lowest reported temperatures of growth, against 47 K for guessing, and by 267 K (50%; +255 K) in 8 of decomposition, or 126 K (24%; +37 K) with graphite, against 86 K. Temperatures outside 50 to 650 °C count as those ends, and without graphite 9 of the 15 precursors didn't decompose below 650 °C. Most of the processes that grew the metal burn the ligands of Ru, Rh or Ir, and none confirms the model's growth from a chloride, or of a silicide or an aluminide.", "Against the tabulated enthalpies of 26 whole reactions of 12 precursors (halides, carbonyls and RuO₄), for each molecule of precursor, the mean absolute error was 1.57 eV (47% of the mean size) in rev-vdW-DF2, 1.59 (47%) in r²SCAN+rVV10, 1.94 (57%) in optB88-vdW and 1.76 (52%) in RPBE. Every one was too far uphill in every method, so the methods' spread doesn't show this error. VASP repeated three of them in all but RPBE, and was a further 0.05 to 0.36 eV uphill (2% to 13% of the error). In rev-vdW-DF2, 93 differences between them of over 0.3 eV (5.1 on average) were 15% off, and 95% had the right sign. So rev-vdW-DF2 missed our pass mark (0.5 eV and 15%). For 3 that burn two precursors' ligands, the mean absolute error was 5.53 eV (8.9% of the mean size) in rev-vdW-DF2, 4.46 (7.1%) in r²SCAN+rVV10, 5.67 (9.1%) in optB88-vdW and 4.88 (7.8%) in RPBE. So rev-vdW-DF2 missed our pass mark (the same).", "Against 15 barriers of small molecules on Ru, Rh, Ir and NiAl, derived from measurements (three are those of functionals that match molecular beams, one of them RPBE), the mean absolute error was 0.41 eV (46% of the mean size) in rev-vdW-DF2, 0.50 (55%) in r²SCAN+rVV10, 0.35 (39%) in optB88-vdW and 0.16 (18%) in RPBE. On average rev-vdW-DF2 put the 7 from the gas 0.56 eV (77%) too low, the 5 splittings on the surface 0.29 eV (31%) too low and the 3 recombinations 0.28 eV (22%) too high. In rev-vdW-DF2, 29 differences between them of over 0.2 eV (0.87 on average) were 58% off, and 86% had the right sign. So rev-vdW-DF2 missed our pass mark (0.2 eV and 25%, with differences under 50% off and 85% right in sign). RPBE met it. Trends between faces are barely tested. No measured case had a halogen, a precursor or a large ligand, or was on Mo or a silicide.", "Against 9 binding energies of H, O and small molecules on Ru, Rh and Ir, derived from measurements, the mean absolute error was 0.33 eV (29% of the mean size) in rev-vdW-DF2, 0.49 (43%) in r²SCAN+rVV10, 0.33 (29%) in optB88-vdW and 0.29 (25%) in RPBE. In rev-vdW-DF2, all of them were too strong. RPBE's error is mostly that of NH₃ and two alkanes, which it binds too weakly or not at all. In rev-vdW-DF2, 7 differences between them of over 0.2 eV (0.61 on average) were 25% off, and 100% had the right sign. So rev-vdW-DF2 missed our pass mark (0.2 eV and 25%, with differences under 50% off and 85% right in sign). Trends between faces are barely tested. No measured case had a halogen, a precursor or a large ligand, or was on Mo or a compound."], "this_network": {"fragments": 17, "steps": {"with a saddle": 12, "with no saddle on their lowest proposed path": 1, "with an estimated top": 2, "dropped, since a fragment of theirs falls apart by itself": 1}, "layers": 4}, "how_steps_are_given": "Each functional's list is the reaction energy and the barrier (electronic, in eV), and log10 of the rate constant per second at 200, 300 and 400 °C. All are for the bare face, and count from reactants that lie apart, so crowding changes them. A rate is the constant times each reactant's coverage, and a landing's is for one site at its dose's pressure. The bonds and the prefactor are rev-vdW-DF2's, and the prefactor goes with the electronic barrier at 300 °C. The lists of fastest steps rank only scissions, chosen transfers and desorption, and not additions or most other reverse steps, which may be faster.", "cycle": {"simulation": "rev-vdW-DF2's at 75 °C", "outcome": "self-limited growth", "its last cycle's balance for each Ru atom, to two figures, without traces but with side reactions, which an endless supply of gas can make huge": "0.33 Ru3(CO)12(g) + 4.8e+06 O3(g) → Ru(s) + 4 CO2(g) + 0.051 CO(g) + 7.1e+06 O2(g)", "route": "One closed route along that cycle's net flows, for one unit of Ru. Others run beside it, so its net reaction needn't be the balance.", "net": {"reaction": "1/3 Ru3(CO)12(g) + 4 O3(g) → Ru(s) + 4 CO2(g) + 4 O2(g)", "electronic energy, and free energy at 200, 300 and 400 °C with each gas at 1 bar, in eV": {"rev-vdW-DF2": [-14.83, -16.98, -17.44, -17.89], "r²SCAN+rVV10": [-16.7, -18.85, -19.32, -19.77], "optB88-vdW": [-14.86, -17.01, -17.47, -17.92], "RPBE": [-15.42, -17.57, -18.03, -18.48]}, "agreement": "The functionals agree on the sign at 300 °C, where they differ by up to 1.88 eV, or 10% of its mean size.", "by_other_methods": {"about": "Enthalpy at 298 K, partly from measurement. The gases and the solid's free atoms are in each method, in Gaussians, with rev-vdW-DF2's vibrations. The atoms condense by their elements' measured enthalpies of sublimation (CRC Handbook, 2000), and a compound forms from its elements in rev-vdW-DF2. It has no spin–orbit coupling, whose lowering of a heavy atom would put deposition further downhill. No rate or simulation uses it. Against the tabulated enthalpies of 12 reductions of gaseous halides and oxides by H₂, the mean absolute error was 0.46 eV (20% of the mean size) in ωB97M-V, 0.55 (23%) in ωB97M(2) and 0.35 (15%) in CCSD(T). So ωB97M-V missed our pass mark (0.5 eV and 15%). On the 26 reactions by which the slabs' methods were checked, the mean absolute error was 0.72 eV (21% of the mean size) in ωB97M-V, 0.85 (25%) in ωB97M(2) and 0.32 (9.4%) in CCSD(T). On the 3 that burn ligands, the mean absolute error was 1.68 eV (2.7% of the mean size) in ωB97M-V, 1.68 (2.7%) in ωB97M(2) and 0.32 (2.1%) in CCSD(T) (on the 1 that gave a value). No scored case had Rh or Ir.", "enthalpy_at_25_°C_eV": {"ωB97M-V": -17.74, "ωB97M(2)": -16.55}}}, "doses": [{"dose": "Ru3(CO)12", "sum": "1/3 Ru3(CO)12(g) → Ru(s) + 4 CO*", "steps": [{"step": "Ru3(CO)12(g) → 3 Ru(CO)4*", "times": "1/3", "rev-vdW-DF2": [-8.9, 0.0, 3.5, 3.4, 1.7], "r²SCAN+rVV10": [-10.4, 0.0, 3.5, 3.5, 3.3], "optB88-vdW": [-8.04, 0.0, 3.5, 3.4, 1.8], "RPBE": [-4.17, 0.0, -3.2, -6.9, -9.4]}, {"step": "Ru(CO)4* → Ru(CO)3* + CO*", "rev-vdW-DF2": [-0.49, 0.24, 11.0, 11.5, 11.9], "r²SCAN+rVV10": [-0.46, 0.36, 9.8, 10.5, 11.0], "optB88-vdW": [-0.59, 0.1, 12.5, 12.8, 12.9], "RPBE": [-0.72, 0.0, 13.0, 13.1, 13.1], "bonds_at_the_saddle": "Ru–O 2.75 Å", "log10_prefactor": 13.6}, {"step": "Ru(CO)3* → Ru(CO)2* + CO*", "note": "Its top isn't a converged saddle, but is held where a learned potential's was.", "rev-vdW-DF2": [-0.11, 0.21, 11.0, 11.3, 11.6], "r²SCAN+rVV10": [-0.18, 0.24, 10.7, 11.1, 11.4], "optB88-vdW": [-0.08, 0.23, 10.8, 11.2, 11.5], "RPBE": [-0.05, 0.26, 10.4, 10.9, 11.2], "log10_prefactor": 13.2}, {"step": "Ru(CO)2* → Ru(CO)* + CO*", "rev-vdW-DF2": [0.18, 0.41, 9.1, 9.9, 10.5], "r²SCAN+rVV10": [0.25, 0.51, 8.0, 9.0, 9.7], "optB88-vdW": [0.07, 0.33, 10.0, 10.6, 11.1], "RPBE": [-0.23, 0.13, 12.1, 12.4, 12.6], "bonds_at_the_saddle": "Ru–O 3.27 Å", "log10_prefactor": 13.5}, {"step": "Ru(CO)* → Ru* + CO*", "rev-vdW-DF2": [-0.19, 0.27, 10.0, 10.5, 10.9], "r²SCAN+rVV10": [-0.21, 0.27, 9.9, 10.5, 10.8], "optB88-vdW": [-0.22, 0.26, 10.1, 10.5, 10.9], "RPBE": [-0.22, 0.31, 9.6, 10.2, 10.6], "bonds_at_the_saddle": "Ru–C 2.84 Å", "log10_prefactor": 12.9}, {"step": "Ru* → Ru(s)", "reaction_energy_eV": {"rev-vdW-DF2": -1.34, "r²SCAN+rVV10": -1.37, "optB88-vdW": -1.26, "RPBE": -1.24}}]}, {"dose": "O3", "sum": "4 O3(g) + 4 CO* → 4 CO2(g) + 4 O2(g)", "steps": [{"step": "O3(g) → O2* + O*", "times": "4", "note": "No minimum was found for O3*, whose pieces stand for it.", "rev-vdW-DF2": [-5.37, 0.0, 5.1, 5.0, 5.0], "r²SCAN+rVV10": [-5.83, 0.0, 5.1, 5.0, 5.0], "optB88-vdW": [-5.46, 0.0, 5.1, 5.0, 5.0], "RPBE": [-4.38, 0.0, 5.1, 5.0, 5.0]}, {"step": "CO* + O* → CO2*", "times": "4", "rev-vdW-DF2": [1.39, 1.67, -4.9, -1.8, 0.4], "r²SCAN+rVV10": [1.45, 1.85, -6.7, -3.3, -0.9], "optB88-vdW": [1.46, 1.68, -5.0, -1.9, 0.3], "RPBE": [1.5, 1.68, -4.9, -1.8, 0.3], "bonds_at_the_saddle": "O–C 1.69 Å", "log10_prefactor": 12.9}, {"step": "CO2* → CO2(g)", "times": "4", "rev-vdW-DF2": [0.5, 0.5, 10.9, 11.8, 12.4], "r²SCAN+rVV10": [0.74, 0.74, 8.3, 9.7, 10.6], "optB88-vdW": [0.45, 0.45, 11.4, 12.2, 12.8], "RPBE": [-0.37, 0.0, 13.0, 13.1, 13.1], "log10_prefactor": 16.2}, {"step": "O2* → O2(g)", "times": "4", "rev-vdW-DF2": [1.0, 1.0, 5.8, 7.5, 8.7], "r²SCAN+rVV10": [0.82, 0.82, 7.7, 9.1, 10.1], "optB88-vdW": [1.02, 1.02, 5.5, 7.3, 8.5], "RPBE": [0.36, 0.36, 12.6, 13.1, 13.1], "log10_prefactor": 16.3}]}]}, "competing_reactions": {"fastest_steps_of_each_reactant_and_ligand": {"Ru(CO)4*": [{"step": "Ru(CO)4* → Ru(CO)3* + CO*", "values": "as above"}, {"step": "Ru(CO)4* + O* → Ru(CO)3* + CO2*", "note": "Its top isn't a converged saddle, but is held where a learned potential's was.", "rev-vdW-DF2": [0.9, 1.75, -4.8, -1.5, 0.8], "r²SCAN+rVV10": [0.99, 1.88, -6.2, -2.7, -0.2], "optB88-vdW": [0.87, 1.7, -4.2, -1.1, 1.1], "RPBE": [0.77, 1.67, -4.0, -0.9, 1.3], "log10_prefactor": 13.8}, {"step": "Ru(CO)4* → Ru(CO)4(g)", "rev-vdW-DF2": [4.19, 4.19, -25.0, -17.3, -11.9], "r²SCAN+rVV10": [4.85, 4.85, -32.2, -23.2, -16.9], "optB88-vdW": [3.91, 3.91, -22.1, -14.8, -9.8], "RPBE": [2.11, 2.11, -3.0, 1.0, 3.7], "log10_prefactor": 19.5}], "CO*": [{"step": "CO* → CO(g)", "rev-vdW-DF2": [2.03, 2.03, -5.3, -1.7, 0.8], "r²SCAN+rVV10": [2.22, 2.22, -7.3, -3.4, -0.6], "optB88-vdW": [1.99, 1.99, -4.8, -1.3, 1.1], "RPBE": [1.65, 1.65, -1.2, 1.7, 3.7], "log10_prefactor": 16.2}, {"step": "CO* → C* + O*", "rev-vdW-DF2": [-0.25, 2.03, -8.7, -5.1, -2.5], "r²SCAN+rVV10": [-0.44, 2.07, -9.1, -5.4, -2.8], "optB88-vdW": [-0.18, 2.13, -9.8, -5.9, -3.2], "RPBE": [0.21, 2.42, -12.9, -8.5, -5.4], "bonds_at_the_saddle": "C–O 1.77 Å", "log10_prefactor": 12.8}]}, "the_precursor_alone": {"about": "One dose and purge of the precursor on the clean face at 400 °C, in rev-vdW-DF2's simulation.", "gases_given_off_less_taken_up_per_nm2": {"CO(g)": 560000, "Ru(CO)4(g)": -140000, "Ru3(CO)12(g)": -1600}, "left_on_each_nm2": {}, "one_of_its_routes": "Ru(CO)4(g) → Ru(s) + 4 CO(g)", "steps": [{"step": "Ru(CO)4(g) → Ru(CO)4*", "rev-vdW-DF2": [-4.19, 0.0, 0.7, 2.8, 3.7], "r²SCAN+rVV10": [-4.85, 0.0, -1.1, 1.3, 2.9], "optB88-vdW": [-3.91, 0.0, 0.6, 2.7, 3.7], "RPBE": [-2.11, 0.0, 3.7, 3.7, 3.7]}, {"step": "Ru(CO)4* → Ru(CO)3* + CO*", "values": "as above"}, {"step": "Ru(CO)3* → Ru(CO)2* + CO*", "values": "as above"}, {"step": "Ru(CO)2* → Ru(CO)* + CO*", "values": "as above"}, {"step": "Ru(CO)* → Ru* + CO*", "values": "as above"}, {"step": "CO* → CO(g)", "times": "4", "values": "as above"}, {"step": "Ru* → Ru(s)", "values": "as above"}]}, "by_thermodynamics": {"about": "Each reactant's most favourable overall reaction by itself or with the film, whatever its rate, among the calculated solids and this network's gases, by rev-vdW-DF2's free energy at 300 °C.", "Ru3(CO)12": {"reaction": "Ru3(CO)12(g) → 3 Ru(s) + 6 C(s) + 6 CO2(g)", "electronic energy, and free energy at 200, 300 and 400 °C with each gas at 1 bar, in eV": {"rev-vdW-DF2": [-5.62, -7.98, -8.47, -8.93], "r²SCAN+rVV10": [-5.62, -7.99, -8.47, -8.94], "optB88-vdW": [-5.04, -7.4, -7.89, -8.35], "RPBE": [-4.58, -6.95, -7.43, -7.9]}, "agreement": "The functionals agree on the sign at 300 °C, where they differ by up to 1.04 eV, or 13% of its mean size."}, "O3": {"reaction": "3/2 Ru(s) + O3(g) → 3/2 RuO2(s)", "electronic energy, and free energy at 200, 300 and 400 °C with each gas at 1 bar, in eV": {"rev-vdW-DF2": [-6.59, -5.51, -5.3, -5.09], "r²SCAN+rVV10": [-7.4, -6.32, -6.11, -5.9], "optB88-vdW": [-7.05, -5.96, -5.75, -5.54], "RPBE": [-5.23, -4.15, -3.94, -3.73]}, "agreement": "The functionals agree on the sign at 300 °C, where they differ by up to 2.17 eV, or 41% of its mean size."}}, "decomposition_in_the_gas": {"method": "Single points in Gaussian bases in our DFT code, on PBE0-D3(BJ) structures, for the single steps that a search with the learned potential OrbMol-v2 found likeliest. Saddles have transition-state theory's rates, and bonds that break without one a ceiling, from rejoining at every collision. The rates are for 10 Pa of the vapour in 100 Pa of N2, and are forward ones alone, so less is lost where the products rejoin. Surfaces, chains and routes of several steps aren't counted, and can be far faster. Against 5 measured rates of silanes' and aluminium alkyls' eliminations at high pressure, the rates were off by a mean factor of 18.1 in ωB97M-V, 19.8 in PBE0-D3(BJ) and 86.0 in r²SCAN-D4. As free-energy barriers, in ωB97M-V, 8 differences between them of over 0.2 eV (0.68 on average) were 29% off, and 100% had the right sign. So ωB97M-V missed our pass mark (tenfold, with differences under 50% off and 85% right in sign). No transition metal's rate was checked, nor the slowing at low pressure. These rates aren't in the simulation.", "Ru3(CO)12": {"fastest_at_400_°C": "Ru(CO)4 → Ru(CO)3 + CO", "log10 of a ceiling on the calculated channels' forward rate per second at 200, 300 and 400 °C": {"ωB97M-V": [-1.8, 1.8, 3.9], "PBE0-D3(BJ)": [0.5, 3.7, 4.4], "r²SCAN-D4": [1.1, 4.1, 5.3], "ωB97M(2)": [-1.0, 2.4, 4.8]}, "notes_on_the_results": {"doubts": ["The splitting of Ru3(CO)12 isn't counted as decomposition. In ωB97M-V, under 0.1% of the formula units in 10 Pa are single Ru(CO)4 at 100 °C, and 94.7% at 400 °C. The total lacks their reactions with each other, and the oligomers' own channels, but for a neutral ligand's loss."]}}, "O3": {"fastest_at_400_°C": "O3 → O2 + O", "log10 of a ceiling on the calculated channels' forward rate per second at 200, 300 and 400 °C": {"ωB97M-V": [0.5, 1.8, 2.7], "PBE0-D3(BJ)": [0.5, 1.8, 2.7], "r²SCAN-D4": [-1.4, 0.2, 1.4], "ωB97M(2)": [0.3, 1.6, 2.5], "CCSD(T)": [-1.6, 0.1, 1.3]}}}}, "simulated_growth": {"about": "Simulated every 25 °C. Growth is the metal's atoms a nm² in the last cycle, and counts from 0.15. It's unlimited, as in chemical vapour deposition, if it's over 30 or if a dose of the precursor by itself still deposits over a quarter as much after 200 to 1,900 s of it, on the shared steps, which lack any traps or routes that this cycle's add. That deposit may then still be changing, by tenfold or more. What one reactant deposits otherwise is named at about that share, and etching is a net loss of the metal. Such rates assume an endless supply of gas. Self-limited growth needn't be saturated, since the cycle may clear the residues that stop a reactant by itself. A window is where growth is self-limited, the metal's share of the deposit is within 9 at.% of the film's, the precursor doesn't go on depositing with its residues, and no foreign solid is named. One is named only if it's favoured at the end of every dose (in unlimited growth, of the precursor's), among the elements and the incomplete set of compounds, nearly all binary, that were calculated. The face also has to hold over one atom a nm² of each of its foreign elements, even if only in whole ligands, so a solid may be favoured within a window too. Of several, the one that gains most for each of its atoms is named, though another may be more stable. All four functionals put every checked deposition from a halide, a carbonyl or RuO4 too far uphill, by about half of its enthalpy's mean size, so a lack of growth, or etching, may be false even where they agree.", "doubt": "The precursor's carbon has no sink in the model's main runs, so any that stays shuts the face, and limits the growth by assumption. A lack of deposition by the precursor alone, or a window's upper end, is therefore no sign that it's stable. In the other limit, if its carbon can also become graphite with no barrier, which may be too easy, the precursor alone first goes on depositing at 100 °C in rev-vdW-DF2. Only bare C atoms and chains become graphite, so any other fragments can jam the face, and delay that by over 100 K. Whether rev-vdW-DF2 has a window rests on which adsorbates are assumed to crowd each other.", "rev-vdW-DF2": {"outcomes": {"50 to 75 °C": "self-limited growth", "100 to 375 °C": "unlimited growth", "400 to 650 °C": "unlimited growth, with solid C favoured"}, "°C": [100, 150, 200, 250, 300, 350, 400], "Ru in a cycle": [5.0, 43, 1200, 18000, 160000, 190000, 140000], "Ru from the precursor alone, with no sink for its carbon": [1.7, 39, 1200, 18000, 160000, 190000, 140000], "Ru from the precursor alone, if its residues can form solids, and its carbon graphite, with no barrier": [1.7, 39, 1200, 18000, 160000, 190000, 140000], "C left in broken ligands by its first dose": [0, 0, 0, 0, 0, 0, 0]}, "r²SCAN+rVV10": {"outcomes": {"50 to 75 °C": "self-limited growth, with solid RuO2 favoured", "100 to 125 °C": "self-limited growth", "150 to 425 °C": "unlimited growth", "450 to 650 °C": "unlimited growth, with solid C favoured"}, "°C": [100, 150, 200, 250, 300, 350, 400], "Ru in a cycle": [4.0, 6.6, 89, 1800, 22000, 170000, 220000], "Ru from the precursor alone, with no sink for its carbon": [0.059, 4.5, 86, 1800, 22000, 170000, 220000], "Ru from the precursor alone, if its residues can form solids, and its carbon graphite, with no barrier": [0.059, 4.5, 86, 1800, 22000, 170000, 220000], "C left in broken ligands by its first dose": [0, 0, 0, 0, 0, 0, 0.009]}, "optB88-vdW": {"outcomes": {"50 °C": "self-limited growth, with solid RuO2 favoured", "75 °C": "self-limited growth", "100 to 375 °C": "unlimited growth", "400 to 650 °C": "unlimited growth, with solid C favoured"}, "°C": [100, 150, 200, 250, 300, 350, 400], "Ru in a cycle": [6.5, 130, 3200, 42000, 250000, 200000, 140000], "Ru from the precursor alone, with no sink for its carbon": [2.2, 130, 3200, 42000, 250000, 200000, 140000], "Ru from the precursor alone, if its residues can form solids, and its carbon graphite, with no barrier": [2.2, 130, 3200, 42000, 250000, 200000, 140000], "C left in broken ligands by its first dose": [0, 0, 0, 0, 0, 0, 0]}, "RPBE": {"outcomes": {"50 to 650 °C": "unlimited growth"}, "°C": [100, 150, 200, 250, 300, 350, 400], "Ru in a cycle": [1200, 21000, 140000, 160000, 150000, 140000, 140000], "Ru from the precursor alone, with no sink for its carbon": [1200, 21000, 140000, 160000, 150000, 140000, 140000], "Ru from the precursor alone, if its residues can form solids, and its carbon graphite, with no barrier": [1200, 21000, 140000, 160000, 150000, 140000, 140000], "C left in broken ligands by its first dose": [0, 0, 0, 0, 0, 0, 0]}, "rev-vdW-DF2, if every adsorbate crowds every other": {"50 to 525 °C": "no growth of Ru, with solid RuO2 favoured", "550 to 650 °C": "unlimited growth, with solid C favoured"}}, "one_simulated_cycle": {"about": "Cycle 3 of rev-vdW-DF2's simulation at 75 °C, on each nm². Only the largest amounts are given.", "doses": [{"dose": "Ru3(CO)12", "gases_given_off_less_taken_up": {"CO2(g)": 4.8, "Ru3(CO)12(g)": -1.4, "CO(g)": 0.22}, "left_after_its_purge": {"O*": 11, "CO*": 5.9, "Ru(CO)4*": 1.5}}, {"dose": "O3", "gases_given_off_less_taken_up": {"O2(g)": 31000000, "O3(g)": -20000000, "CO2(g)": 12}, "left_after_its_purge": {"O*": 16}}]}, "simulated_window_up_to_400_°C": {"rev-vdW-DF2": "50 to 75 °C", "r²SCAN+rVV10": "100 to 125 °C", "optB88-vdW": "75 °C", "RPBE": "none", "agreement": "The functionals disagree on whether there is one.", "rev-vdW-DF2, if every adsorbate crowds every other": "none", "what the precursor's own deposition leaves of each window if its carbon can also become graphite with no barrier": {"rev-vdW-DF2": "50 to 75 °C", "r²SCAN+rVV10": "100 to 125 °C", "optB88-vdW": "75 °C"}, "solids_within_a_cycle": "At 75 °C rev-vdW-DF2 favours solid RuO2 after O3, by 0.95 eV an atom. The model keeps such atoms on top, for another dose to remove, so a real film may be less pure, or that solid.", "self-limited growth, without the window's other conditions": {"rev-vdW-DF2": "50 to 75 °C", "r²SCAN+rVV10": "50 to 125 °C", "optB88-vdW": "50 to 75 °C", "RPBE": "none"}}}